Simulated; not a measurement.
{"formula": "AgInHfTe3", "space_group": "P2_1/m", "property": "band gap", "method": {"name": "HSE06, without phonons or spin–orbit coupling, but for the values that name the coupling", "program": "dft", "known_error": "In our tests on nine compounds of Cu with an early transition metal, HSE06 was usually too wide, by 0.3 eV on average, and in two such oxides of Ag it was within 0.25."}, "notes": ["HSE06's band edges were sought on its k-mesh, at points where the ground state's bands lie at or near their edges, and where its own levels pointed to a narrower gap. So a place that symmetry doesn't fix is usually taken from those bands, and is only rough.", "The change that spin–orbit coupling makes to the gap is from HSE06 made self-consistent with it.", "Coordinates of k are in the reciprocal axes of the conventional cell."], "values": {"band_gap_eV": 0.45, "gap_type": "indirect", "valence_top_at": "near k = (0.41, 0, −0.46)", "conduction_bottom_at": "near k = (0.11, 0, 0.12)", "least_direct_gap_eV": 0.6, "least_direct_gap_at": "near k = (0.31, 0, −0.44)", "band_gap_with_spin_orbit_eV": 0.38, "least_direct_gap_with_spin_orbit_eV": 0.53}, "structure": {"cell": {"a": 8.482, "b": 4.13, "c": 10.503, "beta": 108.89}, "sites": [["Ag", "2e", 0.0727, 0.25, 0.0995], ["In", "2e", 0.2618, 0.25, 0.7923], ["Hf", "2e", 0.6993, 0.25, 0.6695], ["Te", "2e", 0.0777, 0.25, 0.3633], ["Te", "2e", 0.5585, 0.25, 0.3721], ["Te", "2e", 0.7197, 0.25, 0.9444]], "relaxed_in": "r²SCAN+rVV10", "starting_structure": "a calculated one from the Alexandria database"}, "ground_state": {"method": "r²SCAN+rVV10", "program": "dft", "energy_above_hull_meV_per_atom": 79, "band_gap_eV": 0.25, "band_gap_with_spin_orbit_eV": 0.19, "magnetic_order": "none"}, "notes_on_the_results": {"notes": ["The coupling changes the ground state's gap by at most a third, and on average narrows its direct gaps by under a third of the least one, so the bands are taken not to be inverted by it."]}, "run_times": {"this_property": ["HSE06 single point with band energies, 9 runs (12 atoms): from 21 s (12 k-points, bands at 9 k-points) to 73 s (48 k-points, bands at 9 k-points) on 16 vCPUs (AMD EPYC), summing to 5.8 min.", "HSE06 single point, 3 runs (12 atoms): from 14 s (12 k-points) to 33 s (30 k-points) on 16 vCPUs (AMD EPYC), summing to 75 s.", "HSE06+SOC single point with band energies, 3 runs (12 atoms, 30 k-points): from 2.7 min (bands at 4 k-points) to 3.9 min (bands at 14 k-points) on 32 vCPUs (AMD EPYC), summing to 10 min.", "Together these used 7.4 vCPU-hours."]}}